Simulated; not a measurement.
{"formula": "Co3Ni13", "space_group": "Amm2", "property": "relaxed structure and formation energy", "method": {"name": "r²SCAN", "program": "dft", "known_error": "On magnetic metals in our tests, it missed measured formation enthalpies by 0.08 eV per atom and volumes by 2% on average. Its competing phases and elements may have used one too. Put on one zero, their energies agreed within 0.13 meV per atom in nine of ten, but about one magnetic run in fifty ended in another state."}, "notes": ["A learned potential took the relaxation's first steps, and DFT finished it. No distortion of lower symmetry was looked for, except any that an order of spins or orbitals brings, so the crystal may be unstable against one.", "The hull is built from a list of measured and predicted phases of these elements, in the same method. Most of those were relaxed by a learned potential and then loosely by DFT, which in a few left the potential's cell as it was.", "In our tests the cohesive energies of 22 transition metals missed by 0.4 eV per atom on average, and a compound carries its elements' errors in proportion.", "The states at the Fermi level are averaged over about 0.1 eV.", "A label such as Co1 counts that element's sites, in the structure's order.", "The formation energy is relative to ferromagnetic fcc Co (lower in r²SCAN than its usual form) and ferromagnetic fcc Ni.", "r²SCAN puts the magnetic metals Cr, Fe and Co too low in energy beside many of their compounds, so one that has been made can seem unstable, most of all where that element is among its competing phases. In our tests, the formation energies of CoSb, Co₂P, Zr₂Co, HfCo₂, FeGe, FeSi and Cr₃Si lay about 0.1 to 0.2 eV per atom above measured ones, but those of Pt's alloys with Cr or Fe (CrPt₃, FePt, FePt₃ and Fe₃Pt) lay about as far below.", "r²SCAN can give a metal moments that are too large, or that the real one lacks, and can choose the wrong order."], "structure": {"cell": {"a": 4.92, "b": 8.053, "c": 8.525}, "sites": [["Co", "2a", 0, 0, 0], ["Co", "4c", 0.2481, 0, 0.2486], ["Ni", "2a", 0, 0, 0.4986], ["Ni", "2b", 0.5, 0, 0.0008], ["Ni", "2b", 0.5, 0, 0.4982], ["Ni", "4c", 0.2496, 0, 0.7499], ["Ni", "4d", 0, 0.2487, 0.3342], ["Ni", "4e", 0.5, 0.248, 0.333], ["Ni", "8f", 0.2507, 0.2484, 0.0835]], "relaxed_in": "r²SCAN", "before_relaxation": {"source": "a calculated one from the Alexandria database", "space_group": "Amm2", "cell": {"a": 4.985, "b": 8.125, "c": 8.613}, "sites": [["Co", "2a", 0, 0, 0], ["Co", "4c", 0.2483, 0, 0.2484], ["Ni", "2a", 0, 0, 0.4985], ["Ni", "2b", 0.5, 0, 0.0004], ["Ni", "2b", 0.5, 0, 0.4988], ["Ni", "4c", 0.2498, 0, 0.7499], ["Ni", "4d", 0, 0.2492, 0.3319], ["Ni", "4e", 0.5, 0.2479, 0.3319], ["Ni", "8f", 0.25, 0.2484, 0.0822]]}}, "values": {"formation_energy_eV_per_atom": 0.028, "energy_above_hull_meV_per_atom": 38, "cohesive_energy_eV_per_atom": 4.64, "band_gap_eV": 0.0, "states_at_fermi_level_per_eV_per_atom": 1.31, "unenhanced_sommerfeld_coefficient_mJ_per_K2_per_mol_of_atoms": 3.1, "density_g_per_cm3": 9.24, "volume_Å3_per_atom": 10.56, "magnetic_order": "ferromagnetic", "kind_of_order_is_decided_in_this_method": true, "net_moment_μB_per_formula_unit": 15.11, "dimensions_of_bonding": 3, "is_polar": true, "nearest_neighbours_Å": {"Co–Co": 2.44, "Ni–Ni": 2.44, "Co–Ni": 2.45}, "neighbours": {"Co1": "2 Co at 2.45 Å and 10 Ni (8 at 2.46 and 2 at 2.47 Å) [anticuboctahedron]", "Co2": "3 Co (1 at 2.44, 1 at 2.45 and 1 at 2.48 Å) and 9 Ni (3 at 2.45 and 6 at 2.46 Å) [anticuboctahedron]", "Ni1, Ni3, Ni6 and Ni7": "10 Ni at 2.44 to 2.48 Å and 2 Co at 2.45 to 2.46 Å [anticuboctahedron]", "Ni2": "4 Co (2 at 2.45 and 2 at 2.46 Å) and 8 Ni (4 at 2.45, 2 at 2.47 and 2 at 2.48 Å) [anticuboctahedron]", "Ni4": "11 Ni (2 at 2.46, 7 at 2.47 and 2 at 2.48 Å) and 1 Co at 2.46 Å [anticuboctahedron]", "Ni5": "9 Ni (1 at 2.44, 4 at 2.46 and 4 at 2.47 Å) and 3 Co (2 at 2.46 and 1 at 2.47 Å) [anticuboctahedron]"}, "lowest_mixture_of_other_formulas": [{"formula": "CoNi8", "space_group": "I4/mmm", "share_of_atoms": 0.804, "formation_energy_eV_per_atom": -0.007, "structure_is_from": "Alexandria"}, {"formula": "CoNi", "space_group": "Pmma", "share_of_atoms": 0.196, "formation_energy_eV_per_atom": -0.024, "structure_is_from": "our own calculations"}], "energy_above_that_mixture_meV_per_atom": 38}, "notes_on_the_results": {"notes": ["Learned potentials relaxed some other structures of this formula and put them higher, and DFT didn't calculate them. The nearest is in space group P4/mmm, and is estimated to lie about 70 meV per atom higher.", "The relaxed crystal is itself among the listed phases, one from Alexandria."]}, "run_times": {"relaxation_and_ground_state": ["The learned potential PET-OMat, first guess at the structure, which DFT may not use (16 atoms): 9 s on 4 vCPUs (Intel Xeon).", "r²SCAN single point, 2 runs (16 atoms): 29 s (54 k-points, spin-polarised) and 44 s (250 k-points, light settings) on 4 vCPUs (AMD EPYC).", "r²SCAN single point, 7 runs (spin-polarised): from 18 s (16 atoms, 250 k-points, light settings) to 1.9 min (16 atoms, 504 k-points) on 16 vCPUs, summing to 6.7 min.", "r²SCAN relaxation, 5 runs (16 atoms, spin-polarised): from 58 s (504 k-points, 5 steps) to 1.7 min (250 k-points, 5 steps) on 16 vCPUs, summing to 6.7 min.", "r²SCAN single point, 34 runs (spin-polarised, light settings): from 74 s to 8.3 min (both of those: 16 atoms, 250 k-points) on 16 vCPUs, summing to 2.1 h.", "r²SCAN single point, 14 runs (spin-polarised, light settings): from 4.8 min to 12 min (both of those: 32 atoms, 144 k-points) on 32 vCPUs (AMD EPYC), summing to 2.1 h.", "r²SCAN single point, with its SCF unconverged, 12 runs (spin-polarised, light settings): from 5.0 min to 9.8 min (both of those: 32 atoms, 144 k-points) on 16 vCPUs, summing to 88 min.", "r²SCAN single point with band energies (16 atoms, 504 k-points, bands at 221 k-points, spin-polarised): 9.8 min on 4 vCPUs (Intel Xeon 6975P-C).", "Together these used 127 vCPU-hours."]}}